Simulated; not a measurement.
{"formula": "NiPSe3", "space_group": "R-3", "property": "band gap and magnetic moments under pressure", "method": {"name": "r²SCAN+rVV10, from cells of slightly less and more volume with the shape and atoms relaxed, at 0 K", "program": "dft", "known_error": "In our tests of r²SCAN on nine mostly stiff crystals without moments, the gap's dE/d ln V was on average 1.0 eV from the measured one and its dE/dP 7 meV per GPa, though a soft crystal's error per GPa can be many times that, and those tests say nothing of a magnet's slopes."}, "notes": ["Its molecules, chains or layers are only weakly bound to one another, so the modulus, and any slope per GPa, is rough.", "The remaining notes are on the crystal's structure and ground state.", "Without a U, the gap in r²SCAN+rVV10 of a compound with moments on an open d shell can be several times too narrow.", "r²SCAN+rVV10 can choose the wrong magnetic order, or give one to a crystal that really has none."], "caution": "The crystal's structure or ground state is in some doubt; see the notes after the results.", "structure": {"cell": {"a": 6.137, "c": 19.688}, "sites": [["Ni", "6c", 0, 0, 0.1666], ["P", "6c", 0, 0, 0.4443], ["Se", "18f", 0.0002, 0.3502, 0.4194]], "relaxed_in": "r²SCAN+rVV10", "starting_structure": "a calculated one from the Alexandria database"}, "values": {"gap_slope_with_pressure_meV_per_GPa": -53.0, "gap_slope_with_log_volume_eV": 1.42, "least_direct_gap_slope_with_log_volume_eV": 1.56, "log_moment_slope_with_log_volume": 0.15, "hydrostatic_bulk_modulus_GPa": 26.7}, "ground_state": {"method": "r²SCAN+rVV10", "program": "dft", "energy_above_hull_meV_per_atom": 0, "band_gap_eV": 1.24, "magnetic_order": "antiferromagnetic"}, "notes_on_the_results": {"notes": ["With 2% less and more volume (steps of 0.02 in ln V), and the shape and atoms relaxed, in the same magnetic order, the pressure changes by +0.60 and −0.47 GPa, which is a bulk modulus of 26.7 GPa. Each 1% of volume changes a by 0.12% and c by 0.77%.", "The r²SCAN+rVV10 gap changes by −30 meV when squeezed and by +26 meV when stretched, so dE/d ln V is 1.42 eV and dE/dP is −53.0 meV per GPa.", "The least direct gap changes by −32 meV when squeezed and by +30 meV when stretched, so its dE/d ln V is 1.56 eV and its dE/dP is −58.3 meV per GPa.", "The integral of the spin density's size, which is 0.37 μB per atom, changes by −0.32% when squeezed and by +0.29% when stretched, so d ln m/d ln V is 0.15.", "The remaining notes are on the crystal's structure and ground state.", "In its magnetic order, a distortion strains the crystal by up to 0.2%, which is averaged out in the structure that is given."]}, "run_times": {"this_property": ["r²SCAN+rVV10 relaxation in a fixed cell, 11 runs (20 atoms, 90 k-points, spin-polarised): from 27 s (1 step) to 1.9 min (5 steps) on 16 vCPUs, summing to 14 min.", "r²SCAN+rVV10 single point with band energies, 3 runs (20 atoms, 90 k-points, spin-polarised): from 23 s to 80 s (both of those: bands at 42 k-points) on 16 vCPUs, summing to 2.1 min.", "Together these used 4.4 vCPU-hours."]}}